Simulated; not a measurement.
{"formula": "SiC", "space_group": "P3m1", "property": "effective masses", "method": {"name": "r²SCAN without spin–orbit coupling or phonons, as the bare bands' conductivity masses, averaged over each edge's carriers at 300 K", "program": "Our DFT code and BoltzTraP2 26.3.1", "known_error": "In our tests against HSE06 with spin–orbit coupling, r²SCAN's mean masses were 8% off for the electrons of 12 semiconductors and 13% off for the holes of nine, which were mostly too light."}, "notes": ["A carrier's mass is the harmonic mean over directions.", "The distance to the next band is the least at one k-point, among the states within 0.1 eV of the edge.", "The remaining notes are on the crystal's structure and ground state.", "The gap in r²SCAN is typically 20 to 30% too narrow, by our tests."], "caution": "The crystal's structure or ground state is in some doubt; see the notes after the results.", "values": {"electron_mass_mₑ": 0.37, "electron_masses_by_direction_mₑ": {"in the ab plane": 0.31, "along c": 0.57}, "electron_density_of_states_mass_mₑ": 0.87, "effective_density_of_conduction_states_at_300_K_per_cm3": 2e+19, "conduction_bottom_at": "L", "distance_to_the_next_conduction_band_eV": 1.09, "hole_mass_mₑ": 0.94, "hole_masses_by_direction_mₑ": {"in the ab plane": 0.78, "along c": 1.6}, "hole_density_of_states_mass_mₑ": 2.3, "effective_density_of_valence_states_at_300_K_per_cm3": 8.6e+19, "valence_top_at": "Γ", "distance_to_the_next_valence_band_eV": 0.0}, "measured": ["Measured on SiC (alpha, wurtzite, P63mc): electron mass 0.6 m_e (300 K).", "Measured on SiC (6H, P63mc): electron mass 0.42 m_e (in the basal plane, geometric mean of the M-Gamma and M-K masses).", "Measured on SiC (6H, P63mc): electron mass 2 m_e (along c, 298 K).", "Measured on SiC (phase not stated): electron mass 0.6 m_e (mean value).", "Measured on SiC (4H, P63mc): electron mass 0.42 m_e (in the basal plane, 298 K).", "Measured on SiC (6H, P63mc): electron mass 2 m_e (along c, M-L direction).", "Measured on SiC (4H, P63mc): electron mass 0.42 m_e (in the basal plane, axially averaged analysis, ODCR).", "Measured on SiC (4H, P63mc): electron mass 0.32 m_e (along c).", "Measured on SiC (alpha, wurtzite, P63mc): hole mass 1 m_e (300 K).", "Measured on SiC (6H, P63mc): hole mass 0.66 m_e (in the basal plane).", "Measured on SiC (6H, P63mc): hole mass 1.85 m_e (along c, 298 K).", "Measured on SiC (6H, P63mc): hole mass 1 m_e (single overall value).", "Measured on SiC (4H, P63mc): hole mass 0.66 m_e (in the basal plane, uppermost valence band, optically detected cyclotron resonance).", "Measured on SiC (phase not stated): hole mass 1 m_e (mean value)."], "structure": {"cell": {"a": 3.078, "c": 12.593}, "sites": [["Si", "1a", 0, 0, 0], ["Si", "1a", 0, 0, 0.4005], ["Si", "1b", "1/3", "2/3", 0.2001], ["Si", "1b", "1/3", "2/3", 0.6005], ["Si", "1c", "2/3", "1/3", 0.8003], ["C", "1a", 0, 0, 0.15], ["C", "1a", 0, 0, 0.5509], ["C", "1b", "1/3", "2/3", 0.3505], ["C", "1b", "1/3", "2/3", 0.7505], ["C", "1c", "2/3", "1/3", 0.9503]], "relaxed_in": "r²SCAN", "starting_structure": "a calculated one from the Materials Project"}, "ground_state": {"method": "r²SCAN", "program": "our DFT code", "energy_above_hull_meV_per_atom": 0, "magnetic_order": "none"}, "notes_on_the_results": {"notes": ["Two bands meet at the valence top.", "The remaining notes are on the crystal's structure and ground state.", "Another structure of this formula is level with the crystal within the error of its estimate. The estimate rests on a stored DFT result in VASP's r²SCAN, shifted by a fit to the scale of our DFT code's r²SCAN. Only the shift depends on a structure that a learned potential relaxed."]}, "run_times": {"this_property": ["Our DFT code, r²SCAN single point with band energies, 2 runs (10 atoms, 144 k-points): 9 s (bands at 77 k-points) and 17 s (bands at 185 k-points) on 4 vCPUs.", "Our DFT code, r²SCAN single point with band energies, 3 runs (10 atoms, 144 k-points): from 8 s (bands at 246 k-points) to 11 s (bands at 320 k-points) on 16 vCPUs (AMD EPYC), summing to 29 s.", "BoltzTraP2, band interpolation and Boltzmann transport (10 atoms, 6 bands, 468 irreducible k-points): 10 s on 4 vCPUs (Intel Xeon).", "Together these used 10 vCPU-minutes."]}}